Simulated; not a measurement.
{"formula": "YPO4·2H2O", "space_group": "C2/c", "property": "lattice thermal conductivity", "of": {"temperature_K": 300}, "method": {"name": "the phonons' Boltzmann equation with three-phonon, four-phonon and isotope scattering, and wave-like tunnelling between branches, on forces from r²SCAN+rVV10", "program": "The DFT code, phono3py 4.13 and FourPhonon 1.3, with our own scripts for the force constants", "known_error": "In our tests near 300 K, some in PBEsol, crystals that were too anharmonic for this method or had imaginary modes came out at 0.3 to 4 times the measured value."}, "notes": ["The crystal is taken as perfectly ordered, and any mixing of its elements on one kind of site, as in a solid solution, would usually lower the conductivity, and greatly if their masses differ widely.", "An element's sites are numbered in the order in which the structure lists them.", "Wavevectors q are in the reciprocal axes of the conventional cell. After ≡ comes the shortest equivalent one.", "The remaining notes are on the crystal's structure and ground state.", "The gap in r²SCAN+rVV10 is typically 20 to 30% too narrow, by our tests."], "caution": "Some of these results are doubtful; see the notes after them.", "values": {"conductivity_W_per_m_K": null}, "structure": {"cell": {"a": 6.136, "b": 14.89, "c": 5.551, "beta": 116.04}, "sites": [["Y", "4e", 0, 0.1697, 0.25], ["H", "8f", 0.2478, 0.0847, 0.7638], ["H", "8f", 0.2484, 0.0013, 0.5868], ["P", "4e", 0, 0.6696, 0.25], ["O", "8f", 0.0871, 0.2719, 0.5806], ["O", "8f", 0.2213, 0.0666, 0.5821], ["O", "8f", 0.2243, 0.3873, 0.922]], "relaxed_in": "r²SCAN+rVV10", "starting_structure": "a calculated one from the Materials Project"}, "ground_state": {"method": "r²SCAN+rVV10", "program": "dft", "energy_above_hull_meV_per_atom": 10, "magnetic_order": "none"}, "notes_on_the_results": {"notes": ["The conductivity isn't settled, since the calculation gives its phonons a mean width of 8.4% of their frequencies, which is too wide for the method, whose limit is 8%. That width may be the method's error, since the crystal has stiff bonds, with phonons up to 3504 cm⁻¹, and where such bonds swing, as in a molecular ion, this method can overstate four-phonon scattering. Without four-phonon scattering, whose calculated rates are unsure once they are so high, the mean width would be 2.3%. The fitted force constants give no imaginary phonon.", "The solution itself came to 3.00 W/(m K), as a mean over directions. That and the figures below may be far off, and count as no values. In our tests, crystals that were too anharmonic mostly came out at 0.4 to 0.9 times their measured conductivities, but CuI at 4 times. The force constants were fitted to the forces in 70 randomly displaced supercells, with Born charges found by perturbation theory with r²SCAN.", "By direction, the solution came to 4.01 W/(m K) along a, 2.01 along b and 3.41 along c, and its principal values are 2.01, 2.89 and 4.09. The lowest lies along b. The lowest isn't settled, since much of it is tunnelling between modes, which this method overestimates across weakly bound layers or chains.", "The heat capacity is 2.40 MJ/(m³ K). In displacements as large as classical thermal motion's, the cubic forces are 15% of the harmonic ones. The strongest bonds set that figure, which says little of a loosely held atom. Over all the modes, most of which carry little heat, the phonons' widths are on average 8.4% of their frequencies, and would be 2.3% without four-phonon scattering. Four-phonon collisions make 34% of the scattering of those that carry the heat.", "Half of the heat is carried by phonons below 69 cm⁻¹, and nine tenths below 179, in a spectrum that reaches 3504 and whose widest gap runs from 1722 to 3272. Half is carried by free paths of over 14 nm, in modes that hold 1.1% of the heat capacity. Half is carried by phonons that are faster than 3.0 km/s, and half by those that live longer than 3.7 ps. These medians follow whichever modes still carry the heat, so more scattering can raise them.", "By frequency, in steps of 25 cm⁻¹ from zero, the shares of the heat are 4, 25, 29, 14, 10, 4, 3, 2, 2 and 1%, with 5% above 250. By branch, counted from the lowest at each wavevector, the first 6 carry 23, 30, 23, 5, 2 and 1%, and the other 66 together 15%.", "These are the 8 modes with the largest shares of the heat on this mesh of 294 wavevectors, each with its number of equivalent wavevectors, its frequency, speed and lifetime, and their joint share: branch 3 at q = (0, 1/3, 0), ×2, 46 cm⁻¹, 6.0 km/s, 13 ps, 3.7%; branch 3 at q = (0, 0, 1/7), ×2, 56 cm⁻¹, 5.8 km/s, 8.8 ps, 2.9%; branch 2 at q = (1/7, 0, 0), ×2, 29 cm⁻¹, 3.4 km/s, 27 ps, 2.9%; branch 3 at q = (1/7, 0, −1/7), ×2, 73 cm⁻¹, 7.2 km/s, 5.4 ps, 2.7%; branch 2 at q = (0, 0, 1/7), ×2, 31 cm⁻¹, 3.2 km/s, 22 ps, 2.2%; branch 2 at q = (0, 1/3, 0), ×2, 21 cm⁻¹, 2.6 km/s, 33 ps, 1.9%; branch 3 at q = (1/7, 1/3, 0), ×4, 65 cm⁻¹, 6.1 km/s, 3.3 ps, 1.9%; branch 3 at q = (0, 1/3, 1/7), ×4, 69 cm⁻¹, 4.7 km/s, 5.2 ps, 1.9%. The modes nearest Γ also stand for the longer waves that the mesh misses, so their shares, and those of the lowest frequencies, depend on the mesh. The four-phonon rates are sampled at random, so the lifetime and share of a mode that is scattered mostly that way can be far off.", "It would be 58% higher without four-phonon scattering, the same with one isotope of each element, and the same by relaxation times. Tunnelling between modes gives 19% of it, or 0.57 W/(m K), which is left out of the shares of the heat above. Our own correction for the longest sound waves, which phono3py's mesh samples poorly, gives 13% of the conductivity. In grains of 100 nm, whose walls scatter every phonon, it is 2.55 W/(m K), or 85% as much. That includes 0.57 W/(m K) of tunnelling, which was calculated again with the walls' scattering added to the modes' widths. Of the heat in those grains, tunnelling aside, half is carried below 74 cm⁻¹ and nine tenths below 202, and the lowest three branches carry 72%. Tunnelling isn't calculated again for the mean values without four-phonon scattering and with one isotope of each element, but is held at 0.57 W/(m K).", "By the fitted force constants, the lowest optical mode at Γ is 101 cm⁻¹, with 95% of its kinetic energy on O (38% on O1 and 32% on O2); and the lowest mode of the waves that double the cell, at the zone-boundary point q = (1, 0, 0) ≡ (0, 1, 0), is 32 cm⁻¹, moving the atoms mostly along a, with 45% of its kinetic energy on Y, 40% on O (15% on O3 and 13% on O1) and 13% on P. Under 40 cm⁻¹ the fit can be off by tens of cm⁻¹, and can hide a weak instability. A mode can be low because its atoms are heavy, so these shares needn't show which atom is held most loosely.", "At 300 K its phonons are strongly damped. Heat then also shifts their frequencies, which is left out, and can change the value by a third or more. The widths and the four-phonon share may be too high, and the conductivity too low, since the crystal has stiff bonds, with phonons up to 3504 cm⁻¹, and where such bonds swing, as in a molecular ion, this method can overstate four-phonon scattering. Hydrogen's zero-point motion is large, and its effect on the force constants is left out. In our test, r²SCAN gave LiH 1.5 times its measured conductivity, and NaH 3 times a pressed pellet's.", "A separate calculation of its harmonic spectrum, by frozen waves, found no imaginary mode at its own wavevectors."]}, "run_times": {"this_property": ["Drawing of randomly displaced supercells: 2 s on 4 vCPUs (AMD EPYC).", "r²SCAN+rVV10 single point, 74 runs: from 4 s (72 atoms, 4 k-points) to 18 s (120 atoms, 2×2×2 k-mesh) on 16 vCPUs (AMD EPYC), summing to 12 min.", "r²SCAN DFPT permittivity and Born charges with their ground state (24 atoms, 48 k-points, further k-points of its own for the field's response): 12 s on 16 vCPUs (AMD EPYC).", "phono3py and FourPhonon, phonon Boltzmann transport with three-phonon scattering and randomly sampled four-phonon processes, after a fit of force constants to given forces (24 atoms, 294 three-phonon q-points): 8.3 min on 16 vCPUs (AMD EPYC).", "Together these used 5.6 vCPU-hours."]}}